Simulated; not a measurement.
{"formula": "HfAs2O7", "space_group": "P2_1/c", "property": "point defect", "of": {"defect": "Al on Hf's site"}, "method": {"name": "r²SCAN supercell at one k-point, searched from several starting structures in PBEsol, relaxed in VASP, given its energies by single points in our DFT code, corrected for its size, and set against HSE06's band edges", "program": "VASP 6.6.1 for the supercells' structures, with our DFT code for their energies, our DFT code for the band edges and the permittivity, and pydefect 0.10.1 for the correction", "known_error": "Twenty-four acceptors' levels were 0.26 eV from measured ones on average, and mostly too deep, and localised holes were up to 0.8 eV too deep; formation energies were 0.5 eV off for Schottky and Frenkel pairs, nearly all in halides, and a like calculation of neutral oxygen vacancies was 0.8 eV off. All those tests but the oxygen vacancies' had VASP's energies for the supercells, and not our DFT code's. The cells weren't relaxed again in our DFT code, which would usually change the energies only slightly. A capture's relaxation and emission peak are more sensitive to that."}, "notes": ["Charges from +1 to −1 were calculated, in a supercell of 80 atoms whose images lie 10.2 Å apart. There, at one mean-value k-point, away from Γ, VASP relaxed ten defect structures with PBEsol, and then, with r²SCAN, the best at each charge that the defect held. A relaxation stops, often at its first step in the second functional, once it is predicted to gain under 4 meV more in the first or 8 meV in the second, and that gain is counted. One that runs out of steps may have up to 50 meV left. The size correction (after Kumagai and Oba) uses a static permittivity of 8.0 to 8.5 by axis.", "The remaining notes are on the crystal's structure and ground state.", "The gap in r²SCAN is typically 20 to 30% too narrow, by our tests."], "caution": "Some of these results are doubtful; see the notes after them.", "structure": {"cell": {"a": 5.423, "b": 13.27, "c": 10.186, "beta": 121.48}, "sites": [["Hf", "4e", 0.1314, 0.1531, 0.345], ["As", "4e", 0.2828, 0.6865, 0.5653], ["As", "4e", 0.3901, 0.0204, 0.69], ["O", "4e", 0.0191, 0.6768, 0.3828], ["O", "4e", 0.1395, 0.5282, 0.2186], ["O", "4e", 0.1822, 0.7457, 0.1666], ["O", "4e", 0.2676, 0.1197, 0.5729], ["O", "4e", 0.3294, 0.5623, 0.6314], ["O", "4e", 0.4036, 0.2233, 0.9112], ["O", "4e", 0.4621, 0.0665, 0.3649]], "relaxed_in": "r²SCAN", "starting_structure": "a guess, made by putting other elements into another crystal's structure, and relaxing or resizing it with learned potentials"}, "values": {"host_band_gap_eV": 6.24, "stable_charges": [0, -1], "further_charges_may_be_stable": true, "transition_levels": [{"charges": "0/-1", "above_valence_band_eV": 1.87, "below_conduction_band_eV": 4.38, "kind": "hole localised at the defect"}], "formation_energy_with_fermi_level_at_valence_band_top_eV": {"+1": null, "0": 1.89, "-1": 3.76}, "formation_energy_with_fermi_level_in_mid_gap_eV": 0.64, "growth_for_these_energies": {"favours_the_defect": "most", "chemical_potentials_from_elements_at_0_K_eV": {"Al": -7.13, "Hf": -10.03}, "in_equilibrium_with": ["O₂ gas at 1000 K and 1 bar", "solid AlAsO₄ from the Materials Project", "solid HfAs₈O₁₈ (structure by analogy)"]}, "unpaired_electrons": {"0": 1, "-1": 0}, "capture_of_a_carrier": {"charge_before": 0, "captures": "electron", "zero_phonon_line_eV": 4.38, "relaxation_energy_eV": 1.62, "mean_phonon_energy_meV": 72, "huang_rhys_factor": 22.5, "classical_barrier_to_nonradiative_capture_eV": 1.17, "emission_peak_if_radiative_eV": 2.75, "emission_width_at_300_K_eV": 0.86}}, "ground_state": {"method": "r²SCAN", "program": "our DFT code", "energy_above_hull_meV_per_atom": 0, "magnetic_order": "none"}, "notes_on_the_results": {"notes": ["Aligned by the mean electrostatic potential, HSE06's valence-band top lies 0.82 eV below r²SCAN's, and its conduction-band bottom 0.47 eV above r²SCAN's, whose gap is 4.95 eV with the supercell's settings. These values leave out spin–orbit coupling, which hardly changes the ground state's gap. Unless it is said below, a deep level stays put while those edges move, so its depth changes by that edge's shift.", "The formation energies and levels are from single points in our DFT code with r²SCAN, at the same k-point, on the structures that VASP relaxed: the perfect cell's and the defect's at charges of +1, 0 and −1, and also as the trapped hole distorts it. The elements' energies are our DFT code's too, as the chemical potentials are. The structures, the spins, the orbitals that decide which states count and the relaxation that follows a capture are VASP's. So are r²SCAN's own gap and band edges above, and the energy by which the perfect crystal traps a carrier, which therefore compares only roughly with the energies here.", "At the level (0/−1) the hole is localised on a pair of O that were 2.69 Å apart. Its energy is taken from the orbital that it empties, in the distorted cell with that orbital filled, since r²SCAN would spread it out, and moves with the valence-band top from r²SCAN to HSE06. It isn't known whether the defect can turn positive, since no starting structure put a second hole into the first one's distortion.", "At a charge of −1, it has 6 O at 1.88 to 1.93 Å, where Hf had 6 O at 2.04 to 2.08 Å. At a charge of 0 the defect has the localised hole. It is shared by two O, which close from 2.69 to 2.26 Å and hold 45% of its orbital each.", "At a charge of +1 it or the atoms near it can rearrange, but the best such structure that was found didn't come out stable: it has 5 O at 1.77 to 2.13 Å, where Hf had 6 O at 2.04 to 2.08 Å (of which 1 O is now 2.86 Å away), and lies 0.5 Å off the site, and one O atom has moved 1.3 Å off its site, and two O have formed a bond of 1.50 Å.", "At a charge of 0 the defect can capture an electron from the conduction-band bottom, which frees 4.38 eV. The atoms then move, by 3.8 amu^½ Å in mass-weighted distance, and give 1.62 eV to phonons, so the emission peaks at 2.75 eV. Of that relaxation, 0.37 eV is the correction for the cell's size, mostly for the ions' polarisation beyond it. The motion and its forces are only those within the cell. By the forces that set off that motion, the phonons' mean energy is 72 meV, and so the Huang–Rhys factor is 22. That makes the band 0.81 eV wide at half its height in the cold, and 0.86 eV at 300 K. The two states' parabolas cross 1.2 eV up, which is the classical barrier to capture without light. Any error in HSE06's gap passes into these energies. Stiff modes rule the phonons' mean energy, so the Huang–Rhys factor is a lower bound. The electron is taken from its band's edge, though by this method it first traps itself in this crystal, by 1.25 eV, which would lower the zero-phonon line by as much. In our tests in GaN, this method's emission peaks were 0.15 to 0.9 eV too low.", "By this method a hole also traps itself in the perfect crystal, by 0.97 eV, so no more than the rest of its depth binds it to the defect.", "O₂ is taken as no richer than at 1000 K and 1 bar, and all else is at 0 K. With the Fermi level less than 2.48 eV below the conduction-band bottom its energy is below zero, so it would form until it had pushed the Fermi level back.", "Only the nearest neighbours are listed, so longer bonds may be left out. HSE06 often makes so wide a gap too narrow, by a few tenths of an eV or, in the widest, by over 2 eV, so levels may lie further from one edge or both than is given, and one just inside the true gap may be missed. The edges' error also passes into the formation energies of charged states, and of those with a shallow or localised carrier.", "With two or more holes, this defect may have a lower structure than the search found, since two O atoms can then bond, and not every pair was tried. So the values that this is likeliest to change aren't given, and the others are for the structures that were found."]}, "run_times": {"this_property": ["Our DFT code, r²SCAN single point (40 atoms, 24 k-points): 13 s on 16 vCPUs (AMD EPYC).", "Our DFT code, HSE06 single point (40 atoms, 12 k-points): 2.5 min on 32 vCPUs (AMD EPYC).", "Our DFT code, r²SCAN single point with band energies (40 atoms, 40 k-points, bands at 4 k-points): 18 s on 16 vCPUs (AMD EPYC).", "Our DFT code, r²SCAN DFPT Γ-point phonons, permittivity and Born charges with their ground state (40 atoms, 24 k-points, further k-points of its own for the field's response): 3.9 min on 16 vCPUs (AMD EPYC).", "pydefect, finite-size charge corrections, 19 runs: 2 to 4 s each on 4 vCPUs, summing to 51 s.", "Our DFT code, r²SCAN single point, 5 runs (80 atoms, 1 k-point): from 50 s to 3.2 min (spin-polarised) on 4 vCPUs (Intel Xeon), summing to 7.7 min.", "Our DFT code, r²SCAN single point with band energies (40 atoms, 40 k-points, bands at 12 k-points): 75 s on 4 vCPUs (Intel Xeon).", "Its runs, timed or not, include those on the perfect crystal, and any on an element, but not those behind its hull of competing phases."]}}